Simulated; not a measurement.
{"formula": "MgRh6Al5", "space_group": "Immm", "property": "surface energy and work function", "of": {"face": "(0 1 1)", "termination": "half a plane of Mg, with Rh at 0.46 Å beneath it as cut"}, "method": {"name": "r²SCAN on a slab", "program": "dft", "known_error": "In our r²SCAN tests, work functions were 0.2 eV too low on average and up to 0.7 (37 faces of 16 crystals), and five elements' mean surface energies within 21% of measurement; compounds' are untested."}, "notes": ["The surface stress is rough: in our test on one face of a metal, it went from 0.8 to 1.9 N/m with the mesh and the thickness.", "The cut leaves half of one plane on each side, and a face that ends in a whole plane can have very different values.", "The slab is bare and stoichiometric. A learned potential (PET-OMat) chose its cut and starting positions, from which r²SCAN relaxed it. A reconstruction may have been missed, and no other thickness was tried."], "structure": {"cell": {"a": 4.228, "b": 5.984, "c": 12.679}, "sites": [["Mg", "2a", 0, 0, 0], ["Rh", "4h", 0, 0.2428, 0.5], ["Rh", "8l", 0, 0.2536, 0.1694], ["Al", "2d", 0.5, 0, 0.5], ["Al", "4i", 0, 0, 0.3329], ["Al", "4j", 0.5, 0, 0.1647]], "relaxed_in": "r²SCAN", "starting_structure": "a calculated one from the Alexandria database", "slab": {"atoms": 48, "thickness_A": 10.8, "surface_cell": {"a": 7.32, "b": 8.46, "gamma": 106.8}}}, "values": {"surface_energy_J_per_m2": 2.45, "work_function_eV": 3.87, "tensile_surface_stress_averaged_over_directions_N_per_m": 2.4, "outer_atoms_move_out_from_slab_middle_A": {"Mg": 0.07}}, "ground_state": {"method": "r²SCAN", "program": "dft", "energy_above_hull_meV_per_atom": 0, "magnetic_order": "none"}, "notes_on_the_results": {"notes": ["The cut breaks 27.0 Rh–Al (2.57 to 2.60 Å), 16.9 Rh–Rh (2.94 to 3.08 Å), 13.5 Mg–Rh (2.62 to 2.63 Å), 10.1 Mg–Al (2.97 to 2.99 Å) and 6.7 Al–Al (2.99 Å) bonds per nm², for the two new faces together.", "Another cut of this face gives 2.44 J/m², as the mean of its two sides."]}, "run_times": {"this_property": ["The learned potential PET-OMat, first guess at the structure, which DFT may not use (12 atoms): 7 s on 4 vCPUs (AMD EPYC).", "The learned potential PET-OMat, screening and relaxations of candidate slabs, 3 runs (at most 112 atoms): from 52 s (1 face) to 5.1 min (15 faces) on 16 vCPUs (AMD EPYC), summing to 6.9 min.", "r²SCAN relaxation in a fixed cell, 4 runs (cell with vacuum): from 40 s (60 atoms, 21 k-points, 4 steps) to 69 s (48 atoms, 25 k-points, 5 steps) on 16 vCPUs (Intel Xeon), summing to 3.3 min.", "r²SCAN single point, 8 runs: from 35 s (60 atoms, 50 k-points, cell with vacuum) to 1.8 min (12 atoms, 1,248 k-points) on 16 vCPUs (Intel Xeon), summing to 10 min.", "Together these used 5.4 vCPU-hours.", "These runs were for 4 cuts of its faces together."]}}